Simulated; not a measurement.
{"material": "Al0.67Sc0.33N with Ga on 16.7% of the cation sites, as a (0001) film at +1% biaxial strain", "series": ["Al0.67Sc0.33N with 8 X on cation sites, in a cell of 48 formula units, as a film at +1% strain: the element X changes", "Al0.67Sc0.33N with n Ga on cation sites, in a cell of 48 formula units, as a film at +1% strain: the number n changes", "Al0.67Sc0.33N with 8 Ga on cation sites, in a cell of 48 formula units, as a film: the strain changes"], "method": "Plane-wave PAW DFT in our DFT code, with static nuclei, in a neutral periodic cell of 48 formula units, Al24Sc16Ga8N48. Structures were searched with the learned potential PET-MAD, which also proposed the steps, and relaxed on r²SCAN+rVV10's forces at the k-point (¼, ¼, ¼). Values in r²SCAN, PBEsol and LDA are each relaxed again in that functional, on its own lattice, and HSE06's are single points on the r²SCAN+rVV10 structures. Energies, gaps and charges are taken on four k-points that include Γ, after a search for lower electronic states, which also tries spin in the main method, and in the others if the gap is narrow. A gap is between the last filled and the first empty level there, a defect's included. The smooth cutoff is centred at 570 eV, or 510 eV in HSE06. The film is a bulk cell with no surfaces, whose plane is held at this strain from the same composition's stress-free wurtzite phase (positive is tensile). Its height is free. The cations are in one fixed quasi-random arrangement. Coordinations are Hoppe's effective ones, with their weighted bond lengths. The dopants' and vacancies' sites aren't searched again in the reversed state, so it can differ in energy. Uniform reversal is a climbing elastic band on which the columns of atoms along c are held in step. The atoms are otherwise free. A barrier is its top over the starting state. That top wasn't tested for a second unstable direction, so a lower way may lie beside it. The polarisation is half the charge that a reversal moves along c, by Berry phases. Those phases, and the images' and the reversed state's energies, are at (¼, ¼, ¼). The steepest slope is the field along c at which the band's own path would run downhill throughout. Nothing is relaxed in a field, so it only estimates the intrinsic coercive field. Real films switch by nuclei and moving walls, at lower fields. The free path holds no atoms, and its barrier depends on the cell's size. It was searched with PET-MAD, on which its way between the saddles rests. The other methods have only the saddle that is highest in the main one.", "known_errors": ["The checks against measurements give mean differences, for r²SCAN+rVV10 unless another method is named. Our marks were set beforehand. A value's is in brackets, and changes between compositions or stresses have to be within 50% of their size, with 80% going the right way.", "The polarisation, against the remanent one of AlScN, AlBN, AlYN, AlGdN, GaScN and ZnMgO films: 7% off on 15 values (mark 10%); the changes are 37% off; 6 of 6 go the right way. This met our marks.", "The steepest slope of a uniform reversal's energy against its polarisation, in stress-free cells, against alloy films' coercive fields: 4.0 times as large on 9 values (mark 50%). This missed our marks. In clamped AlScN it's 6 times. Films switch by nuclei and moving walls.", "That slope's relative changes, against those of coercive fields: the changes are 39% off; 12 of 14 go the right way. This met our marks.", "Barriers have no measured values. Other dopants weren't checked, nor the effects of vacancies.", "VASP's r²SCAN+rVV10 differs by 1% on 6 barriers (of 228 meV per formula unit on average).", "In undoped crystals, on 24 barriers (of 409 meV per formula unit on average), the differences from the RPA are 3% for r²SCAN+rVV10, 4% for r²SCAN, 8% for PBEsol, 4% for LDA and 2% for HSE06.", "The free path is searched twice, the second time harder, and the lower sound one is kept. ", "Our DFT code warns that the Berry phases' mesh is coarse, but 2×2×4 k-points changed 7 polarisations by 0.2% at most.", "Another quasi-random arrangement of the dopants changed 12 uniform barriers by 4% on average, and 19 meV per formula unit at most."], "starting_state": {"r²SCAN+rVV10": {"a_A": 3.302, "c_A": 4.986, "c_over_a": 1.51, "mean_u": 0.3982, "least_and_most_buckling_of_a_column_A": [0.32, 0.62], "volume_per_cation_site_A3": 23.54, "by_element": {"Al": {"coordination": 4.0, "bond_A": 1.912, "bader_charge_e": 2.49}, "Sc": {"coordination": 4.0, "bond_A": 2.085, "bader_charge_e": 1.89}, "Ga": {"coordination": 4.0, "bond_A": 1.971, "bader_charge_e": 1.63}, "N": {"coordination": 3.8, "bond_A": 1.963, "bader_charge_e": -2.15}}, "mean_stress_in_the_plane_GPa": 2.8}, "gap_eV": {"r²SCAN+rVV10": 3.47, "HSE06": 4.33}}, "uniform_reversal": {"by the layered hexagonal structure": {"motion": "Each buckled layer flattens, and buckles the other way.", "barrier_meV_per_formula_unit": {"r²SCAN+rVV10": 206.1, "r²SCAN": 217.1, "PBEsol": 172.2, "LDA": 166.6, "HSE06": 208.4}, "polarisation_uC_per_cm2": {"r²SCAN+rVV10": 106.0, "r²SCAN": 106.9, "PBEsol": 104.7, "LDA": 104.8}, "steepest_slope_as_a_field_there_and_back_MV_per_cm": {"r²SCAN+rVV10": [20.0, 20.0], "r²SCAN": [20.5, 20.5], "PBEsol": [17.2, 17.1], "LDA": [17.1, 17.1]}, "reversed_state's_energy_meV_per_formula_unit": {"r²SCAN+rVV10": 2.4, "r²SCAN": 2.2, "PBEsol": 2.3, "LDA": 2.6}, "r²SCAN+rVV10": {"anions'_mean_travel_against_the_cations_A": 1.018, "effective_charge_of_an_anion_over_that_travel_e": -3.06, "images": {"charge_switched_uC_per_cm2": [0.0, 7.4, 17.5, 31.4, 50.9, 77.1, 106.5, 135.6, 161.7, 181.1, 194.8, 204.8, 212.1], "energy_meV_per_formula_unit": [0.0, 9.0, 35.6, 76.2, 129.1, 182.9, 205.7, 183.2, 130.0, 77.7, 37.4, 11.2, 2.4], "largest_force_left_eV_per_A": 0.03}}, "top": {"r²SCAN+rVV10": {"a_A": 3.302, "c_A": 4.52, "c_over_a": 1.369, "mean_u": 0.5006, "least_and_most_buckling_of_a_column_A": [-0.01, 0.0], "volume_per_cation_site_A3": 21.35, "by_element": {"Al": {"coordination": 3.6, "bond_A": 1.879, "bader_charge_e": 2.51}, "Sc": {"coordination": 4.5, "bond_A": 2.064, "bader_charge_e": 1.86}, "Ga": {"coordination": 3.5, "bond_A": 1.912, "bader_charge_e": 1.69}, "N": {"coordination": 3.7, "bond_A": 1.936, "bader_charge_e": -2.16}}, "mean_stress_in_the_plane_GPa": -18.4}, "gap_eV": {"r²SCAN+rVV10": 1.92, "HSE06": 2.71}}}}, "lowest_free_path_found": {"search": "PET-MAD relaxed 10 paths, towards 1 reversed state. The one that was kept, by its r²SCAN+rVV10 top, began as the route by the layered hexagonal structure, taken by single columns. It has 17 high summits in PET-MAD, of which r²SCAN+rVV10 refined 1.", "barrier_meV_per_formula_unit": {"r²SCAN+rVV10": 69.0, "r²SCAN": 66.8, "PBEsol": 65.0, "LDA": 67.2, "HSE06": 65.3}, "r²SCAN+rVV10": {"barrier_eV_per_cell": 3.31, "barrier_over_the_lowest_uniform_one": 0.33, "columns_at_the_top": {"under a fifth of the way": 7, "on their way": 1, "over four fifths of the way": 16}}, "top": {"r²SCAN+rVV10": {"a_A": 3.302, "c_A": 5.012, "c_over_a": 1.518, "mean_u": 0.5335, "least_and_most_buckling_of_a_column_A": [-0.64, 0.61], "volume_per_cation_site_A3": 23.67, "by_element": {"Al": {"coordination": 3.9, "bond_A": 1.903, "bader_charge_e": 2.49}, "Sc": {"coordination": 4.0, "bond_A": 2.082, "bader_charge_e": 1.89}, "Ga": {"coordination": 4.0, "bond_A": 1.962, "bader_charge_e": 1.64}, "N": {"coordination": 3.8, "bond_A": 1.955, "bader_charge_e": -2.15}}, "mean_stress_in_the_plane_GPa": 0.8}, "gap_eV": {"r²SCAN+rVV10": 3.16, "HSE06": 4.01}}}, "changes": {"from": "Al0.67Sc0.33N with Ga on 16.7% of the cation sites, as a (0001) film at 0% biaxial strain", "the barrier to uniform reversal by the layered hexagonal structure, in meV per formula unit": {"r²SCAN+rVV10": -60.4, "r²SCAN": -59.7, "PBEsol": -58.3, "LDA": -59.9, "HSE06": -59.7, "methods_agree_on_the_sign": "yes"}, "the barrier on the lowest free path found, in meV per formula unit": {"r²SCAN+rVV10": -3.5, "r²SCAN": -3.3, "PBEsol": -3.5, "LDA": -3.5, "HSE06": -3.8, "methods_agree_on_the_sign": "yes"}, "the polarisation that reverses by the layered hexagonal structure, in μC/cm²": {"r²SCAN+rVV10": -6.7, "r²SCAN": -6.4, "PBEsol": -7.1, "LDA": -7.7, "methods_agree_on_the_sign": "yes"}}, "r²SCAN+rVV10_structure_at_the_top_by_the_layered_hexagonal_structure": {"cell_A": [[9.907, 0.0, 0.0], [0.0, 11.44, 0.0], [0.0, 0.0, 9.04]], "fractional_positions": {"Al": "0.0003 0.0137 0.9720; 0.1619 0.2486 0.9756; 0.9979 0.1619 0.2273; 0.9952 0.0065 0.4757; 0.9928 0.1688 0.7215; 0.1618 0.9264 0.2270; 0.9897 0.4986 0.4751; 0.9952 0.6693 0.7212; 0.1600 0.9226 0.7205; 0.3322 0.1649 0.2237; 0.5005 0.4075 0.2330; 0.5056 0.2468 0.4754; 0.3345 0.4969 0.9755; 0.5023 0.7419 0.9718; 0.5043 0.9186 0.2259; 0.5085 0.7497 0.4779; 0.5075 0.9146 0.7228; 0.8345 0.2467 0.9774; 0.6675 0.1617 0.2287; 0.8309 0.2473 0.4721; 0.6722 0.1624 0.7224; 0.8381 0.9252 0.2237; 0.6711 0.4978 0.4727; 0.8383 0.9228 0.7236", "Sc": "0.1639 0.4103 0.2256; 0.9986 0.4960 0.9676; 0.1650 0.7571 0.9728; 0.1573 0.7544 0.4738; 0.3343 0.9962 0.9746; 0.5025 0.2508 0.9797; 0.3381 0.9993 0.4732; 0.3280 0.1685 0.7240; 0.5094 0.4158 0.7232; 0.3369 0.6671 0.2253; 0.3334 0.4931 0.4767; 0.3348 0.6703 0.7241; 0.6692 0.9988 0.9740; 0.8291 0.4099 0.2272; 0.8323 0.7569 0.9710; 0.6696 0.6665 0.2282", "Ga": "0.1590 0.2478 0.4731; 0.1585 0.4152 0.7217; 0.9986 0.6750 0.2213; 0.6718 0.9993 0.4748; 0.8349 0.4118 0.7209; 0.6653 0.4982 0.9791; 0.8307 0.7542 0.4742; 0.6770 0.6699 0.7222", "N": "0.9992 0.0035 0.2271; 0.1638 0.2325 0.2195; 0.9927 0.1667 0.4759; 0.1480 0.4133 0.4692; 0.9995 0.0072 0.7212; 0.1485 0.2527 0.7301; 0.9975 0.1735 0.9735; 0.1779 0.4102 0.9800; 0.9956 0.5128 0.2242; 0.1606 0.7634 0.2248; 0.9861 0.6589 0.4870; 0.1537 0.9293 0.4730; 0.9962 0.5030 0.7204; 0.1541 0.7600 0.7219; 0.9993 0.6664 0.9568; 0.1527 0.9301 0.9750; 0.3368 0.9997 0.2263; 0.5005 0.2433 0.2293; 0.3350 0.1786 0.4741; 0.5141 0.4072 0.4785; 0.3352 0.9868 0.7226; 0.5131 0.2402 0.7249; 0.3225 0.1707 0.9743; 0.4980 0.4247 0.9773; 0.3436 0.4897 0.2308; 0.5026 0.7616 0.2283; 0.3430 0.6729 0.4761; 0.5142 0.9098 0.4777; 0.3248 0.4934 0.7221; 0.5144 0.7537 0.7219; 0.3416 0.6589 0.9741; 0.5023 0.8992 0.9718; 0.6679 0.9989 0.2237; 0.8333 0.2334 0.2307; 0.6673 0.1653 0.4723; 0.8326 0.4108 0.4712; 0.6707 0.9999 0.7258; 0.8306 0.2461 0.7191; 0.6781 0.1704 0.9790; 0.8223 0.4061 0.9775; 0.6540 0.4911 0.2401; 0.8414 0.7652 0.2214; 0.6679 0.6641 0.4714; 0.8386 0.9205 0.4764; 0.6818 0.5071 0.7122; 0.8374 0.7600 0.7246; 0.6602 0.6604 0.9791; 0.8490 0.9295 0.9717"}}, "run_times": ["one route's r²SCAN+rVV10 relaxations and elastic bands in our DFT code, with starts and steps from PET-MAD (96 atoms): 660 s on 8 vCPUs (Intel Xeon).", "a search for paths with PET-MAD, and its r²SCAN+rVV10 saddles in our DFT code, 2 runs (96 atoms): 2,466 to 4,056 s each on 16 vCPUs (AMD EPYC, Intel Xeon).", "r²SCAN+rVV10 single points in our DFT code, with a search for lower electronic states and Bader charges (96 atoms): 719 s on 8 vCPUs (AMD EPYC).", "the phases, bands and saddle relaxed again in r²SCAN, in our DFT code, with steps from PET-MAD (96 atoms): 1,235 s on 8 vCPUs (Intel Xeon).", "r²SCAN single points in our DFT code, with a search for lower electronic states (96 atoms): 289 s on 8 vCPUs (Intel Xeon).", "the phases, bands and saddle relaxed again in PBEsol, in our DFT code, with steps from PET-MAD (96 atoms): 597 s on 8 vCPUs (Intel Xeon).", "PBEsol single points in our DFT code, with a search for lower electronic states (96 atoms): 58 s on 8 vCPUs (Intel Xeon).", "the phases, bands and saddle relaxed again in LDA, in our DFT code, with steps from PET-MAD (96 atoms): 365 s on 8 vCPUs (AMD EPYC).", "LDA single points in our DFT code, with a search for lower electronic states (96 atoms): 46 s on 8 vCPUs (AMD EPYC).", "HSE06 single points in our DFT code, with a search for lower electronic states (96 atoms): 503 s on 16 vCPUs (AMD EPYC).", "r²SCAN+rVV10 single points in our DFT code, with a search for lower electronic states and Berry phases (96 atoms): 710 s on 8 vCPUs (Intel Xeon).", "r²SCAN single points in our DFT code, with a search for lower electronic states and Berry phases (96 atoms): 1,781 s on 8 vCPUs (Intel Xeon).", "PBEsol single points in our DFT code, with a search for lower electronic states and Berry phases (96 atoms): 124 s on 8 vCPUs (AMD EPYC).", "LDA single points in our DFT code, with a search for lower electronic states and Berry phases (96 atoms): 107 s on 8 vCPUs (Intel Xeon)."]}